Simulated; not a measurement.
{"formula": "MnO(OH)", "space_group": "Pnma", "property": "infrared spectrum", "method": {"name": "r²SCAN+U (U = 1.7 eV on Mn), from the harmonic vibrations at Γ and the Born charges, with those charges from Berry phases, and with the electronic permittivity in HSE06", "program": "dft", "known_error": "In our tests of r²SCAN on 200 measured infrared and Raman lines of 41 crystals, half of the frequencies were within 1.6% and nine in ten within 7%, soft ones worst, but no intensity was compared with a measurement; none of those tests was on a magnet."}, "notes": ["In our tests HSE06's electronic permittivity was 5% below the measured one in MnO, and 7 to 25% below PBEsol+U's in four oxides.", "By symmetry, the optical modes are 8Ag + 4B1g + 8B2g + 4B3g, seen in Raman spectra alone; 7B1u + 3B2u + 7B3u, seen in infrared spectra alone; and 4Au, seen in neither.", "Only a few kinds of bond are examined in naming a mode's motion, so it may also stretch others.", "The magnetic order has less symmetry than the atoms, and the modes are averaged over its domains, so any splitting that it causes is left out.", "The lines are at their harmonic, transverse frequencies. Stability away from Γ wasn't calculated. Intensities are areas, averaged over directions and for a mole of the formula as it's written. A relative one has the largest as 100, and is null where symmetry forbids the line. Brackets give the direction of the field that is absorbed. Only the main shares of the kinetic energy are given.", "Harmonic stretches of bonds to H lie several per cent above the real ones.", "The remaining notes are on the crystal's structure and ground state.", "In our tests on oxides, the gap in r²SCAN with a U missed measured ones by 0.5 eV on average, and was about as often too wide as too narrow.", "r²SCAN+U can choose the wrong magnetic order, or give one to a crystal that really has none."], "caution": "The crystal's structure or ground state is in some doubt; see the notes after the results.", "values": {"infrared_active_lines": 17, "strongest_line_cm-1": 2891, "its_intensity_km_per_mol": 3745, "total_intensity_km_per_mol": 5880, "highest_polar_longitudinal_frequency_cm-1": 3115, "lines": [{"frequency_cm-1": 78, "symmetry": "Ag", "relative_intensity": null, "raman_active": true, "kinetic_energy": "Mn 68%, O 31%"}, {"frequency_cm-1": 91, "symmetry": "B3g", "relative_intensity": null, "raman_active": true, "kinetic_energy": "Mn 66%, O 33%"}, {"frequency_cm-1": 106, "symmetry": "Au", "relative_intensity": null, "raman_active": false, "kinetic_energy": "Mn 67%, O 32%"}, {"frequency_cm-1": 135, "symmetry": "B2g", "relative_intensity": null, "raman_active": true, "kinetic_energy": "Mn 69%, O 31%"}, {"frequency_cm-1": 137, "symmetry": "B1g", "relative_intensity": null, "raman_active": true, "kinetic_energy": "Mn 70%, O 29%"}, {"frequency_cm-1": 146, "symmetry": "B3u (∥ a)", "relative_intensity": 0, "raman_active": false, "kinetic_energy": "Mn 62%, O 36%"}, {"frequency_cm-1": 178, "symmetry": "B2g", "relative_intensity": null, "raman_active": true, "kinetic_energy": "Mn 66%, O 33%"}, {"frequency_cm-1": 190, "symmetry": "B1u (∥ c)", "relative_intensity": 0, "raman_active": false, "kinetic_energy": "Mn 82%, O 18%"}, {"frequency_cm-1": 216, "symmetry": "Ag", "relative_intensity": null, "raman_active": true, "kinetic_energy": "Mn 84%, O 15%"}, {"frequency_cm-1": 274, "symmetry": "Ag", "relative_intensity": null, "raman_active": true, "kinetic_energy": "O 92%"}, {"frequency_cm-1": 281, "symmetry": "B1u (∥ c)", "relative_intensity": 2, "raman_active": false, "kinetic_energy": "O 96%"}, {"frequency_cm-1": 288, "symmetry": "B3u (∥ a)", "relative_intensity": 6, "raman_active": false, "kinetic_energy": "O 59%, Mn 37%"}, {"frequency_cm-1": 348, "symmetry": "B1u (∥ c)", "relative_intensity": 0, "raman_active": false, "kinetic_energy": "O 76%, Mn 18%"}, {"frequency_cm-1": 349, "symmetry": "B3u (∥ a)", "relative_intensity": 0, "raman_active": false, "kinetic_energy": "O 96%"}, {"frequency_cm-1": 353, "symmetry": "B2g", "relative_intensity": null, "raman_active": true, "kinetic_energy": "O 92%", "motion": "shifts OH groups"}, {"frequency_cm-1": 364, "symmetry": "Au", "relative_intensity": null, "raman_active": false, "kinetic_energy": "O 95%", "motion": "shifts OH groups"}, {"frequency_cm-1": 373, "symmetry": "Ag", "relative_intensity": null, "raman_active": true, "kinetic_energy": "O 89%", "motion": "shifts OH groups"}, {"frequency_cm-1": 375, "symmetry": "B2u (∥ b)", "relative_intensity": 0, "raman_active": false, "kinetic_energy": "O 96%", "motion": "shifts OH groups"}, {"frequency_cm-1": 376, "symmetry": "B1g", "relative_intensity": null, "raman_active": true, "kinetic_energy": "O 98%", "motion": "shifts OH groups"}, {"frequency_cm-1": 386, "symmetry": "B3g", "relative_intensity": null, "raman_active": true, "kinetic_energy": "O 99%", "motion": "shifts OH groups"}, {"frequency_cm-1": 394, "symmetry": "B2g", "relative_intensity": null, "raman_active": true, "kinetic_energy": "O 69%, Mn 28%"}, {"frequency_cm-1": 484, "symmetry": "B2u (∥ b)", "relative_intensity": 25, "raman_active": false, "kinetic_energy": "O 62%, Mn 35%", "motion": "stretches Mn–O"}, {"frequency_cm-1": 493, "symmetry": "B3g", "relative_intensity": null, "raman_active": true, "kinetic_energy": "O 64%, Mn 33%", "motion": "stretches Mn–O"}, {"frequency_cm-1": 499, "symmetry": "Au", "relative_intensity": null, "raman_active": false, "kinetic_energy": "O 67%, Mn 30%", "motion": "stretches Mn–O"}, {"frequency_cm-1": 507, "symmetry": "B1g", "relative_intensity": null, "raman_active": true, "kinetic_energy": "O 68%, Mn 29%", "motion": "stretches Mn–O"}, {"frequency_cm-1": 552, "symmetry": "Ag", "relative_intensity": null, "raman_active": true, "kinetic_energy": "O 96%", "motion": "stretches Mn–O"}, {"frequency_cm-1": 555, "symmetry": "B1u (∥ c)", "relative_intensity": 6, "raman_active": false, "kinetic_energy": "O 93%", "motion": "stretches Mn–O"}, {"frequency_cm-1": 574, "symmetry": "B2g", "relative_intensity": null, "raman_active": true, "kinetic_energy": "O 90%", "motion": "shifts OH groups"}, {"frequency_cm-1": 576, "symmetry": "B3u (∥ a)", "relative_intensity": 1, "raman_active": false, "kinetic_energy": "O 73%, Mn 24%", "motion": "shifts OH groups"}, {"frequency_cm-1": 581, "symmetry": "Ag", "relative_intensity": null, "raman_active": true, "kinetic_energy": "O 63%, Mn 34%", "motion": "stretches Mn–O"}, {"frequency_cm-1": 589, "symmetry": "B1u (∥ c)", "relative_intensity": 3, "raman_active": false, "kinetic_energy": "O 66%, Mn 31%", "motion": "shifts OH groups"}, {"frequency_cm-1": 604, "symmetry": "B3u (∥ a)", "relative_intensity": 0, "raman_active": false, "kinetic_energy": "O 87%", "motion": "stretches Mn–O"}, {"frequency_cm-1": 620, "symmetry": "B2g", "relative_intensity": null, "raman_active": true, "kinetic_energy": "O 73%, Mn 26%", "motion": "stretches Mn–O"}, {"frequency_cm-1": 1030, "symmetry": "B3u (∥ a)", "relative_intensity": 4, "raman_active": false, "kinetic_energy": "H 94%", "motion": "turns OH groups"}, {"frequency_cm-1": 1049, "symmetry": "B1u (∥ c)", "relative_intensity": 0, "raman_active": false, "kinetic_energy": "H 92%", "motion": "turns OH groups"}, {"frequency_cm-1": 1059, "symmetry": "Au", "relative_intensity": null, "raman_active": false, "kinetic_energy": "H 95%", "motion": "turns OH groups"}, {"frequency_cm-1": 1060, "symmetry": "B2u (∥ b)", "relative_intensity": 3, "raman_active": false, "kinetic_energy": "H 95%", "motion": "turns OH groups"}, {"frequency_cm-1": 1076, "symmetry": "B1g", "relative_intensity": null, "raman_active": true, "kinetic_energy": "H 95%", "motion": "turns OH groups"}, {"frequency_cm-1": 1078, "symmetry": "B3g", "relative_intensity": null, "raman_active": true, "kinetic_energy": "H 95%", "motion": "turns OH groups"}, {"frequency_cm-1": 1098, "symmetry": "Ag", "relative_intensity": null, "raman_active": true, "kinetic_energy": "H 94%", "motion": "turns OH groups"}, {"frequency_cm-1": 1109, "symmetry": "B2g", "relative_intensity": null, "raman_active": true, "kinetic_energy": "H 94%", "motion": "turns OH groups"}, {"frequency_cm-1": 2885, "symmetry": "Ag", "relative_intensity": null, "raman_active": true, "kinetic_energy": "H 93%", "motion": "stretches O–H"}, {"frequency_cm-1": 2886, "symmetry": "B3u (∥ a)", "relative_intensity": 5, "raman_active": false, "kinetic_energy": "H 94%", "motion": "stretches O–H"}, {"frequency_cm-1": 2891, "symmetry": "B2g", "relative_intensity": null, "raman_active": true, "kinetic_energy": "H 93%", "motion": "stretches O–H"}, {"frequency_cm-1": 2891, "symmetry": "B1u (∥ c)", "relative_intensity": 100, "raman_active": false, "kinetic_energy": "H 93%", "motion": "stretches O–H"}]}, "structure": {"cell": {"a": 10.763, "b": 2.882, "c": 4.565}, "sites": [["Mn", "4c", 0.1408, 0.25, 0.0531], ["O", "4c", 0.3132, 0.25, 0.8022], ["O", "4c", 0.4284, 0.25, 0.3075], ["H", "4c", 0.3934, 0.25, 0.1034]], "relaxed_in": "r²SCAN+U (U = 1.7 eV on Mn)", "starting_structure": "a measured one from the Crystallography Open Database"}, "ground_state": {"method": "r²SCAN+U", "program": "dft", "energy_above_hull_meV_per_atom": 0, "magnetic_order": "antiferromagnetic"}, "notes_on_the_results": {"notes": ["The Born charges, as means over directions and each element's atoms, are 3.05 for Mn, −1.92 for O and 0.79 for H. A line's dipole needn't follow from the mean Born charges, since their principal values run from 2.22 to 4.41 for Mn, from −2.76 to −1.36 for O and from 0.14 to 1.96 for H.", "The remaining notes are on the crystal's structure and ground state.", "In its magnetic order, a distortion strains the crystal by up to 0.4%, which is averaged out in the structure that is given."]}, "run_times": {"this_property": ["r²SCAN+U finite-difference Γ-point phonons with their ground state (32 atoms, 60 k-points, spin-polarised): 6.8 min on 16 vCPUs (AMD EPYC).", "r²SCAN+U single point with Berry-phase polarisation, 25 runs (32 atoms, 108 k-points, spin-polarised): 22 to 99 s each on 16 vCPUs, summing to 22 min.", "HSE06 single point (32 atoms, 18 k-points, spin-polarised): 4.3 min on 16 vCPUs (Intel Xeon).", "HSE06 DFPT permittivity and Born charges with their ground state (32 atoms, 18 k-points, further k-points of its own for the field's response, spin-polarised): 9.2 min on 32 vCPUs (Intel Xeon).", "Together these used 14 vCPU-hours."]}}